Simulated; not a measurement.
{"material": "Cd(0001) on ZrC(001) (rock salt structure)", "family": "metal films on conducting carbides and nitrides", "design": {"metal": "Cd(0001)", "substrate": "ZrC(001)"}, "interface": "Cd(0001) on ZrC(001) (rock salt structure)", "metal_structure": "hcp", "model": "A clean film on a clean face, at 0 K. It is strained to a common cell with at least six of its atoms to a layer, and never to a smaller one or a multiple of that, even where the two lattices match, so it usually meets the face at many different sites. The work of adhesion is the work to part them, or twice the metal's surface energy if that is less. The contact angle follows from it by the Young–Dupré equation.", "method": "r²SCAN+rVV10 with PAW at 450 eV, in the DFT code. The learned potential PET-MAD searched for the face's reconstruction and the film's placing, and DFT relaxed the lowest that it found, with the ceramic's lower half held and the film's outer layers rigid. There is no dipole correction. Each material's crystal and surface energy, and an insulator's band edges, were calculated once beforehand, and aren't among this design's timed runs.", "check_against_measurements": {"summary": "The work of adhesion was compared with published wetting, mostly read at second hand (Samsonov 1980, Xiao 1996, Nicholas 1998, Frage 2002, and others). Nearly all is of liquid drops, whose works were divided by 0.78, the median ratio of the liquids' measured tensions to the calculated surface energies. Only six pairs on these crystals were scored, too few for a verdict. Changes between Ag, Cu, Co and Ni on TiN were 0.89 J/m² off, against 1.68 for predicting none. The one change of substrate was 2.7 J/m² off, against a single doubtful angle for Co on ZrN, so the least change is supported only for a change of metal. On TiN and TiC, Ag, Cu, Co and Sn came out 0.5 to 1.2 J/m² too high. Pairs that reacted in the laboratory or were disputed were left out, though some are allowed here, such as Co on TiC. The angle was not scored, and the height is unchecked. Those six are all on the rock salt structure. Two that were found later, Cu on Mo₂C and Ag on Ti₂SnC, were missed by 0.1 and 0.2 J/m². The second was calculated to wet fully, so its value is just twice silver's surface energy. The other structures are unchecked, as are films of Sb, Bi and compounds.", "properties": {"work of adhesion": {"bar": "missed, with an error in a change of 1.30 J/m² where at most 0.45 was allowed, on 4 independent changes where 8 were needed", "least_change_taken_as_resolved": "1.5 J/m²"}}}, "caution": "Some of these results are doubtful; see the notes after them.", "work_of_adhesion_J_per_m2": 0.92, "work_to_part_J_per_m2": 1.49, "work_to_part_before_sides_relax_J_per_m2": 2.21, "work_to_part_by_PET_MAD_J_per_m2": 1.33, "contact_angle_degrees": 0, "metal_surface_energy_J_per_m2": 0.46, "ceramic_surface_energy_mean_of_both_faces_J_per_m2": 2.0, "first_layer_above_highest_ceramic_atom_angstrom": 2.88, "first_layer_to_nearest_ceramic_atom": {"Cd–Zr": {"least_angstrom": 3.29, "mean_angstrom": 3.59}, "Cd–C": {"least_angstrom": 2.27, "mean_angstrom": 3.09}}, "in_the_top_angstrom_of_a_cell_of_the_bare_face": "1 C and 1 Zr", "area_angstrom2": 110.6, "film_principal_strains": [0.0019, -0.0359], "angle_as_laid_between_film_shortest_in_plane_bond_and_face_shortest_repeat_degrees": 4.4, "k_mesh": [3, 3, 1], "structure_relaxed_by_PET_MAD": {"cell_angstrom": [[3.326, 9.977, 0.0], [-9.977, 3.326, 0.0], [0.0, 0.0, 29.572]], "elements": ["Zr", "Zr", "Zr", "Zr", "Zr", "Zr", "Zr", "Zr", "Zr", "Zr", "C", "C", "C", "C", "C", "C", "C", "C", "C", "C", "Zr", "Zr", "Zr", "Zr", "Zr", "Zr", "Zr", "Zr", "Zr", "Zr", "C", "C", "C", "C", "C", "C", "C", "C", "C", "C", "Zr", "Zr", "Zr", "Zr", "Zr", "Zr", "Zr", "Zr", "Zr", "Zr", "C", "C", "C", "C", "C", "C", "C", "C", "C", "C", "Zr", "Zr", "Zr", "Zr", "Zr", "Zr", "Zr", "Zr", "Zr", "Zr", "C", "C", "C", "C", "C", "C", "C", "C", "C", "C", "Cd", "Cd", "Cd", "Cd", "Cd", "Cd", "Cd", "Cd", "Cd", "Cd", "Cd", "Cd", "Cd", "Cd", "Cd", "Cd", "Cd", "Cd", "Cd", "Cd", "Cd", "Cd", "Cd", "Cd", "Cd", "Cd", "Cd", "Cd", "Cd", "Cd", "Cd", "Cd", "Cd", "Cd", "Cd", "Cd", "Cd", "Cd", "Cd", "Cd", "Cd", "Cd", "Cd", "Cd", "Cd", "Cd", "Cd", "Cd", "Cd", "Cd", "Cd", "Cd", "Cd", "Cd", "Cd", "Cd", "Cd", "Cd", "Cd", "Cd"], "positions_angstrom": [[-4.988, 4.988, 5.564], [-4.988, 8.314, 5.564], [-4.988, 11.639, 5.564], [-1.663, 4.988, 5.564], [-1.663, 8.314, 5.564], [-4.988, 1.663, 5.564], [-8.314, 4.988, 5.564], [1.663, 4.988, 5.564], [1.663, 8.314, 5.564], [-1.663, 1.663, 5.564], [-6.651, 3.324, 5.5], [-6.651, 6.65, 5.5], [-6.651, 9.976, 5.5], [-3.325, 3.324, 5.5], [-3.325, 6.65, 5.5], [-3.325, 9.976, 5.5], [-6.651, 13.301, 5.5], [0.0, 3.324, 5.5], [0.0, 6.65, 5.5], [0.0, 9.976, 5.5], [-6.651, 3.326, 7.834], [-6.651, 6.651, 7.834], [-6.651, 9.977, 7.834], [-3.326, 3.326, 7.834], [-3.326, 6.651, 7.834], [-3.326, 9.977, 7.834], [0.0, 0.0, 7.834], [-0.0, 3.326, 7.834], [-0.0, 6.651, 7.834], [0.0, 9.977, 7.834], [-4.988, 4.988, 7.834], [-4.988, 8.314, 7.834], [-4.988, 11.639, 7.834], [-1.663, 4.988, 7.834], [-1.663, 8.314, 7.834], [-4.988, 1.663, 7.834], [-8.314, 4.988, 7.834], [1.663, 4.988, 7.834], [1.663, 8.314, 7.834], [-1.663, 1.663, 7.834], [-4.986, 4.989, 10.163], [-4.987, 8.315, 10.163], [-4.987, 11.64, 10.164], [-1.659, 4.99, 10.163], [-1.662, 8.314, 10.164], [-4.988, 1.664, 10.162], [-8.312, 4.989, 10.164], [1.665, 4.989, 10.164], [1.664, 8.314, 10.162], [-1.66, 1.663, 10.163], [-6.65, 3.323, 10.217], [-6.649, 6.649, 10.216], [-6.65, 9.973, 10.218], [-3.323, 3.323, 10.217], [-3.324, 6.648, 10.216], [-3.326, 9.974, 10.218], [0.001, -0.003, 10.216], [0.003, 3.323, 10.218], [0.002, 6.648, 10.218], [0.0, 9.974, 10.216], [-6.646, 3.328, 12.449], [-6.645, 6.652, 12.448], [-6.649, 9.973, 12.451], [-3.317, 3.328, 12.448], [-3.322, 6.653, 12.445], [-3.327, 9.974, 12.45], [-6.646, 13.3, 12.447], [0.009, 3.326, 12.452], [0.004, 6.648, 12.45], [-0.0, 9.974, 12.446], [-4.983, 4.988, 12.505], [-4.986, 8.313, 12.511], [-4.988, 11.638, 12.507], [-1.658, 4.987, 12.508], [-1.663, 8.313, 12.507], [-4.986, 1.662, 12.499], [-8.309, 4.987, 12.508], [1.666, 4.987, 12.513], [1.663, 8.311, 12.506], [-1.66, 1.662, 12.5], [-6.764, 10.046, 16.697], [-8.349, 11.643, 14.796], [-11.669, 11.604, 14.806], [-13.356, 13.346, 16.596], [-6.638, 16.549, 16.622], [-8.301, 14.929, 14.78], [-11.642, 14.974, 14.778], [-5.011, 11.649, 14.804], [-4.952, 18.242, 14.831], [-8.297, 18.322, 14.812], [-11.582, 18.299, 14.801], [-4.962, 14.961, 14.809], [-6.641, 19.956, 16.669], [-9.971, 19.962, 16.726], [-11.678, 21.615, 14.827], [-5.036, 11.741, 18.565], [-6.703, 13.276, 16.621], [-10.074, 13.317, 16.595], [-11.642, 15.0, 18.599], [-4.941, 14.776, 18.562], [-8.332, 14.871, 18.598], [-9.886, 16.577, 16.592], [-13.24, 16.628, 16.606], [-4.915, 18.054, 18.616], [-8.045, 18.224, 18.617], [-11.302, 18.099, 18.627], [-13.184, 19.846, 16.73], [-8.656, 11.776, 18.629], [-11.956, 11.804, 18.65], [-11.806, 21.814, 18.638], [-8.056, 10.887, 21.286], [-9.386, 13.548, 21.286], [-12.268, 13.769, 21.286], [-15.15, 13.991, 21.286], [-7.834, 15.986, 21.286], [-10.716, 16.208, 21.286], [-13.598, 16.43, 21.286], [-6.504, 13.326, 21.286], [-6.282, 18.425, 21.286], [-9.164, 18.647, 21.286], [-12.047, 18.868, 21.286], [-4.952, 15.765, 21.286], [-7.613, 21.086, 21.286], [-10.495, 21.307, 21.286], [-13.377, 21.529, 21.286], [-6.578, 11.626, 24.072], [-7.908, 14.287, 24.072], [-10.79, 14.508, 24.072], [-13.672, 14.73, 24.072], [-6.356, 16.725, 24.072], [-9.238, 16.947, 24.072], [-12.12, 17.169, 24.072], [-15.003, 17.39, 24.072], [-4.804, 19.164, 24.072], [-7.686, 19.386, 24.072], [-10.569, 19.607, 24.072], [-13.451, 19.829, 24.072], [-9.46, 11.848, 24.072], [-12.342, 12.07, 24.072], [-11.899, 22.268, 24.072]]}, "structure_relaxed_by_DFT": {"cell_angstrom": [[3.326, 9.977, 0.0], [-9.977, 3.326, 0.0], [0.0, 0.0, 29.572]], "elements": ["Zr", "Zr", "Zr", "Zr", "Zr", "Zr", "Zr", "Zr", "Zr", "Zr", "C", "C", "C", "C", "C", "C", "C", "C", "C", "C", "Zr", "Zr", "Zr", "Zr", "Zr", "Zr", "Zr", "Zr", "Zr", "Zr", "C", "C", "C", "C", "C", "C", "C", "C", "C", "C", "Zr", "Zr", "Zr", "Zr", "Zr", "Zr", "Zr", "Zr", "Zr", "Zr", "C", "C", "C", "C", "C", "C", "C", "C", "C", "C", "Zr", "Zr", "Zr", "Zr", "Zr", "Zr", "Zr", "Zr", "Zr", "Zr", "C", "C", "C", "C", "C", "C", "C", "C", "C", "C", "Cd", "Cd", "Cd", "Cd", "Cd", "Cd", "Cd", "Cd", "Cd", "Cd", "Cd", "Cd", "Cd", "Cd", "Cd", "Cd", "Cd", "Cd", "Cd", "Cd", "Cd", "Cd", "Cd", "Cd", "Cd", "Cd", "Cd", "Cd", "Cd", "Cd", "Cd", "Cd", "Cd", "Cd", "Cd", "Cd", "Cd", "Cd", "Cd", "Cd", "Cd", "Cd", "Cd", "Cd", "Cd", "Cd", "Cd", "Cd", "Cd", "Cd", "Cd", "Cd", "Cd", "Cd", "Cd", "Cd", "Cd", "Cd", "Cd", "Cd"], "positions_angstrom": [[-4.988, 4.988, 5.564], [-4.988, 8.314, 5.564], [-4.988, 11.639, 5.564], [-1.663, 4.988, 5.564], [-1.663, 8.314, 5.564], [-4.988, 1.663, 5.564], [-8.314, 4.988, 5.564], [1.663, 4.988, 5.564], [1.663, 8.314, 5.564], [-1.663, 1.663, 5.564], [-6.651, 3.324, 5.5], [-6.651, 6.65, 5.5], [-6.651, 9.976, 5.5], [-3.325, 3.324, 5.5], [-3.325, 6.65, 5.5], [-3.325, 9.976, 5.5], [-6.651, 13.301, 5.5], [0.0, 3.324, 5.5], [0.0, 6.65, 5.5], [0.0, 9.976, 5.5], [-6.651, 3.326, 7.834], [-6.651, 6.651, 7.834], [-6.651, 9.977, 7.834], [-3.326, 3.326, 7.834], [-3.326, 6.651, 7.834], [-3.326, 9.977, 7.834], [0.0, 0.0, 7.834], [0.0, 3.326, 7.834], [0.0, 6.651, 7.834], [0.0, 9.977, 7.834], [-4.988, 4.988, 7.834], [-4.988, 8.314, 7.834], [-4.988, 11.639, 7.834], [-1.663, 4.988, 7.834], [-1.663, 8.314, 7.834], [-4.988, 1.663, 7.834], [-8.314, 4.988, 7.834], [1.663, 4.988, 7.834], [1.663, 8.314, 7.834], [-1.663, 1.663, 7.834], [-4.987, 4.988, 10.158], [-4.989, 8.314, 10.158], [-4.988, 11.639, 10.159], [-1.662, 4.988, 10.158], [-1.664, 8.314, 10.158], [-4.989, 1.663, 10.159], [-8.314, 4.988, 10.159], [1.663, 4.988, 10.158], [1.662, 8.313, 10.158], [-1.662, 1.663, 10.159], [-6.651, 3.324, 10.213], [-6.651, 6.65, 10.21], [-6.652, 9.974, 10.212], [-3.325, 3.325, 10.213], [-3.326, 6.65, 10.21], [-3.327, 9.975, 10.213], [-0.0, -0.002, 10.213], [0.001, 3.324, 10.212], [-0.0, 6.649, 10.21], [-0.001, 9.975, 10.213], [-6.649, 3.327, 12.446], [-6.648, 6.651, 12.444], [-6.654, 9.973, 12.446], [-3.32, 3.328, 12.447], [-3.326, 6.652, 12.444], [-3.33, 9.973, 12.448], [-6.651, 13.299, 12.445], [0.005, 3.326, 12.448], [-0.0, 6.647, 12.444], [-0.004, 9.973, 12.445], [-4.987, 4.989, 12.509], [-4.989, 8.312, 12.515], [-4.991, 11.637, 12.508], [-1.661, 4.986, 12.512], [-1.666, 8.312, 12.51], [-4.989, 1.661, 12.504], [-8.311, 4.988, 12.508], [1.662, 4.987, 12.516], [1.66, 8.309, 12.507], [-1.662, 1.662, 12.504], [-6.73, 10.045, 16.701], [-8.362, 11.618, 14.795], [-11.664, 11.595, 14.806], [-13.346, 13.335, 16.59], [-6.611, 16.564, 16.613], [-8.295, 14.936, 14.776], [-11.652, 14.979, 14.777], [-5.012, 11.642, 14.793], [-4.96, 18.275, 14.826], [-8.298, 18.325, 14.813], [-11.598, 18.31, 14.802], [-4.958, 14.961, 14.797], [-6.675, 19.955, 16.741], [-9.98, 19.952, 16.755], [-11.682, 21.602, 14.824], [-4.975, 11.727, 18.543], [-6.689, 13.267, 16.602], [-10.044, 13.32, 16.576], [-11.631, 14.968, 18.558], [-4.995, 14.814, 18.54], [-8.324, 14.893, 18.554], [-9.909, 16.58, 16.583], [-13.262, 16.632, 16.607], [-4.934, 18.202, 18.6], [-8.119, 18.116, 18.603], [-11.407, 18.085, 18.588], [-13.231, 19.868, 16.751], [-8.529, 11.796, 18.579], [-11.862, 11.792, 18.603], [-11.752, 21.764, 18.613], [-8.056, 10.892, 21.261], [-9.386, 13.552, 21.261], [-12.268, 13.774, 21.261], [-15.15, 13.995, 21.261], [-7.834, 15.991, 21.261], [-10.716, 16.212, 21.261], [-13.598, 16.434, 21.261], [-6.504, 13.33, 21.261], [-6.282, 18.429, 21.261], [-9.164, 18.651, 21.261], [-12.046, 18.873, 21.261], [-4.952, 15.769, 21.261], [-7.612, 21.09, 21.261], [-10.494, 21.312, 21.261], [-13.376, 21.533, 21.261], [-6.578, 11.63, 24.046], [-7.908, 14.291, 24.046], [-10.79, 14.513, 24.046], [-13.672, 14.734, 24.046], [-6.356, 16.73, 24.046], [-9.238, 16.951, 24.046], [-12.12, 17.173, 24.046], [-15.002, 17.395, 24.046], [-4.804, 19.168, 24.046], [-7.686, 19.39, 24.046], [-10.568, 19.612, 24.046], [-13.45, 19.833, 24.046], [-9.46, 11.852, 24.046], [-12.342, 12.074, 24.046], [-11.898, 22.272, 24.046]]}, "work_of_adhesion_is_capped": "The calculated work to part is larger than the metal's own work of cohesion, so the work of adhesion is the latter. The work to part is the interface's, and a margin of under about 0.1 J/m² doesn't settle which would break first.", "notes_on_the_results": {"warnings": ["The first layer's atoms have moved sideways against one another by 0.9 Å in rms, so that layer has turned or rearranged under the rest of the film, and the results are for that structure. In PET-MAD this placing takes 1.33 J/m² to part, against a median of 1.30 for all 16.", "Relaxed from where they part, the two sides would give 1.80 J/m². The work to part is less, since a side lies lower when it's relaxed as it was first made.", "In every placing that PET-MAD tried, some atom left its layer, so this interface is not abrupt."]}, "run_times": ["search of a film's placings with PET-MAD (140 atoms): 317 s on 16 vCPUs (AMD EPYC).", "r²SCAN+rVV10 relaxation of a slab, 7 runs (60 to 140 atoms): 95 to 1,733 s each on 16 vCPUs (AMD EPYC, Intel Xeon)."]}